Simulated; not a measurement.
{"material": "WP", "space_group": "Pnma (62)", "method": "Plane-wave PAW DFT in our DFT code, on a perfect, fully ordered crystal, which may really be disordered, or stable only at another pressure or temperature. The main method, r²SCAN, relaxed it at 0 K within its space group, and searched its primitive cell for a lower electronic or magnetic state. Its Fermi surface is in r²SCAN, PBEsol, LAK (the meta-GGA of Lebeda, Aschebrock and Kümmel), HSE06 and r²SCAN with spin–orbit coupling, all from that structure and any moments, with no further search. Spin–orbit coupling is left out unless it's named. The interpolated bands were cut into sheets at a row of energies, for a thermal mean at 295 K, and Chambers's formula was summed over the electrons' semiclassical orbits on them, without magnetic breakdown. Except in any section on phonons, the scattering isn't calculated. Every state is assumed to have either the same mean free path λ or the same relaxation time, whose size then cancels from the weak-field Hall coefficient.", "definitions": "The Hall tensor R is that of E = (R B) × J, and is negative for electrons. Its mean is a third of its trace. The Hall density is 1/|eR|, from that mean, and counts the carriers only for a single round pocket. ρλ is the resistivity times an equal path, and its mean is that of the mean conductivity. The Hall mobility is the size of the mean R over the mean resistivity, so in an anisotropic metal it mixes directions. It's left out where the anisotropy is extreme, or puts it above the mobility for every choice of axes. The ballistic conductance is per area of the named plane. x lies along a, y in the plane of a and b, and z at right angles to both.", "tests": "Our tests, as shares of a Hall tensor's largest component (or of 0.5e-10 m³/C, if that is more), for assumed scattering: in the main method, finer meshes and sheets moved about 4,000 metals' tensors at 0 K by a median 0.3%, about one in 100 by over 10%, and the worst by 56%. Our own sum over the triangles stands in for the orbits where the usual sheets failed, where ρλ differs over tenfold between directions, or where the tensors at 0 and 295 K lie very far apart. In PBEsol, VASP with BoltzTraP2 repeated 131 cells of up to 8 atoms within a median 2.5% for equal paths and 5% for equal times, though a tenth were over about 20% off, and the worst 73%. The finer settings moved the mean transverse magnetoresistance at 100 T nm by a median 0.3% of itself and up to 20%, where it's over 0.001%. HSE06's k-mesh is twice as coarse as the others', and neither it nor the phonons' meshes were tested.", "lab_check": "Our Hall coefficients missed their lab check, which was fixed beforehand for equal paths. In 15 nonmagnetic compounds at room temperature, two of them silicides and none an aluminide, the main method's differed from the measured ones by a median 59%, with one sign wrong, and 5 of 14 elements' signs were wrong too. For equal times the compounds' differed by 57%, with no sign wrong. With the phonons' own scattering they differed by 39%, with no sign wrong, in the 14 that gave a value. Most of the measurements are of films or were read off figures, and three doubtful ones were left out. Other studies of three of our worst misses, which we looked for only afterwards, differ from those used by up to tenfold and lie nearer to ours, so these figures may overstate our errors up to twofold.", "series": ["The P–W system: Hall coefficients"], "doubts": ["Some of these results are doubtful; see the notes after them."], "with_the_phonons'_scattering": {"method": "The linearised Boltzmann equation was solved at 295 K, at each functional's own 0 K lattice and without spin–orbit coupling, with harmonic phonons and their couplings from density-functional perturbation theory. It leaves out thermal expansion, anharmonicity, defects and all other scattering. The mean free path is ρλ over the resistivity, averaged over three axes.", "by_method": {"r²SCAN": {"Hall_coefficient_1e-10_m3_C": {"field along a": -1.38, "field along b": -4.01, "field along c": 3.6, "mean": -0.595}, "resistivity_uohm_cm": {"along a": 28.9, "along b": 35.6, "along c": 66.5, "mean": 38.6}, "mean_free_path_nm": 4.4, "Hall_mobility_cm2_V_s": 1.5, "cell_lengths_A": [5.737, 3.266, 6.208]}}, "the_resistivity's_lab_check": "This method missed its lab check. At room temperature the main method differed from the measured phonon-limited resistivities of 10 compounds by a factor of 1.6 on average (7 too low). Studies of one compound can differ by 70%. It differed from 16 less certain values, most of which include defects' resistance, by a factor of 1.9 on average (15 too low)."}, "Hall_coefficient_at_295_K_for_assumed_scattering_1e-10_m3_C": {"r²SCAN": {"equal_mean_free_paths": {"field along a": -2.84, "field along b": -6.69, "field along c": 2.98, "mean": -2.19}, "equal_relaxation_times": {"field along a": -0.816, "field along b": -5.35, "field along c": 2.78, "mean": -1.13}}, "PBEsol": {"equal_mean_free_paths": {"field along a": -2.69, "field along b": -6.91, "field along c": 2.48, "mean": -2.37}, "equal_relaxation_times": {"field along a": -0.818, "field along b": -5.65, "field along c": 2.35, "mean": -1.37}}, "LAK": {"equal_mean_free_paths": {"field along a": -3.33, "field along b": -6.4, "field along c": 3.56, "mean": -2.06}, "equal_relaxation_times": {"field along a": -1.19, "field along b": -4.99, "field along c": 3.31, "mean": -0.955}}, "HSE06": {"equal_mean_free_paths": {"field along a": -3.05, "field along b": -6.58, "field along c": 3.17, "mean": -2.15}, "equal_relaxation_times": {"field along a": -1.14, "field along b": -4.8, "field along c": 3.1, "mean": -0.947}}, "r²SCAN with spin–orbit coupling": {"equal_mean_free_paths": {"field along a": -3.27, "field along b": -6.7, "field along c": 2.91, "mean": -2.35}, "equal_relaxation_times": {"field along a": -1.45, "field along b": -5.19, "field along c": 2.87, "mean": -1.25}}}, "its_mean_for_equal_paths": {"sign": "All 5 methods with a value have it negative, though they share that assumption.", "range_across_methods_1e-10_m3_C": 0.31, "as_percent_of_their_mean_size": 14.0}, "from_that_mean": {"r²SCAN": {"sign": "as of electrons", "Hall_density_1e22_per_cm3": 2.86, "Hall_density_per_atom": 0.415, "Hall_mobility_for_each_nm_of_path_cm2_V_s": 1.27}, "PBEsol": {"sign": "as of electrons", "Hall_density_1e22_per_cm3": 2.63, "Hall_density_per_atom": 0.382, "Hall_mobility_for_each_nm_of_path_cm2_V_s": 1.44}, "LAK": {"sign": "as of electrons", "Hall_density_1e22_per_cm3": 3.03, "Hall_density_per_atom": 0.441, "Hall_mobility_for_each_nm_of_path_cm2_V_s": 1.14}, "HSE06": {"sign": "as of electrons", "Hall_density_1e22_per_cm3": 2.9, "Hall_density_per_atom": 0.421, "Hall_mobility_for_each_nm_of_path_cm2_V_s": 1.16}, "r²SCAN with spin–orbit coupling": {"sign": "as of electrons", "Hall_density_1e22_per_cm3": 2.65, "Hall_density_per_atom": 0.386, "Hall_mobility_for_each_nm_of_path_cm2_V_s": 1.33}}, "by_band_in_r²SCAN_for_equal_paths": {"about": "The bands near the Fermi level, upwards in energy, but for those with next to no part. Two that a screw axis sticks together on a face of the zone count as one.", "bands": [{"percent_of_the_conductivity": 39.7, "part_of_the_mean_Hall_coefficient_1e-10_m3_C": 1.53}, {"percent_of_the_conductivity": 60.3, "part_of_the_mean_Hall_coefficient_1e-10_m3_C": -3.72}]}, "magnetoresistance": {"about": "The rise of the resistivity in a field, in % and to no finer than 0.001, for equal paths. It depends only on the field times the path. A mean is over fields and currents along x, y and z. These values have no lab check.", "transverse_mean": {"r²SCAN": {"100 T nm": 0.92, "1000 T nm": 29.0}, "PBEsol": {"100 T nm": 0.91, "1000 T nm": 30.0}, "LAK": {"100 T nm": 0.96, "1000 T nm": 29.0}, "HSE06": {"100 T nm": 0.91, "1000 T nm": 28.0}, "r²SCAN with spin–orbit coupling": {"100 T nm": 0.95, "1000 T nm": 29.0}}, "longitudinal_mean": {"r²SCAN": {"100 T nm": 0.49, "1000 T nm": 11.0}, "PBEsol": {"100 T nm": 0.47, "1000 T nm": 12.0}, "LAK": {"100 T nm": 0.49, "1000 T nm": 10.0}, "HSE06": {"100 T nm": 0.47, "1000 T nm": 9.5}, "r²SCAN with spin–orbit coupling": {"100 T nm": 0.46, "1000 T nm": 10.0}}, "in_r²SCAN_at_100_T_nm": {"field along x": {"current along x": 0.39, "current along y": 0.55, "current along z": 1.2}, "field along y": {"current along x": 0.82, "current along y": 0.41, "current along z": 0.94}, "field along z": {"current along x": 0.96, "current along y": 1.0, "current along z": 0.67}}}, "Fermi_surface": {"r²SCAN": {"rho_lambda_1e-16_ohm_m2": {"along a": 13.1, "along b": 16.1, "along c": 27.6, "mean": 17.2}, "mean_speed_1e5_m_s": 4.72, "ballistic_conductance_1e15_S_m2": {"(001)": 0.318, "(100)": 0.511, "(010)": 0.444, "(110)": 0.467, "(101)": 0.441, "(011)": 0.432, "(111)": 0.451}}, "PBEsol": {"rho_lambda_1e-16_ohm_m2": {"along a": 12.6, "along b": 15.4, "along c": 26.4, "mean": 16.4}, "mean_speed_1e5_m_s": 4.5, "ballistic_conductance_1e15_S_m2": {"(001)": 0.331, "(100)": 0.533, "(010)": 0.464, "(110)": 0.488, "(101)": 0.461, "(011)": 0.45, "(111)": 0.472}}, "LAK": {"rho_lambda_1e-16_ohm_m2": {"along a": 13.8, "along b": 17.0, "along c": 28.7, "mean": 18.1}, "mean_speed_1e5_m_s": 4.87, "ballistic_conductance_1e15_S_m2": {"(001)": 0.305, "(100)": 0.486, "(010)": 0.421, "(110)": 0.444, "(101)": 0.419, "(011)": 0.41, "(111)": 0.428}}, "HSE06": {"rho_lambda_1e-16_ohm_m2": {"along a": 14.2, "along b": 17.2, "along c": 29.8, "mean": 18.5}, "mean_speed_1e5_m_s": 5.55, "ballistic_conductance_1e15_S_m2": {"(001)": 0.295, "(100)": 0.474, "(010)": 0.414, "(110)": 0.435, "(101)": 0.408, "(011)": 0.404, "(111)": 0.418}}, "r²SCAN with spin–orbit coupling": {"rho_lambda_1e-16_ohm_m2": {"along a": 13.5, "along b": 16.3, "along c": 29.1, "mean": 17.7}, "mean_speed_1e5_m_s": 4.52, "ballistic_conductance_1e15_S_m2": {"(001)": 0.305, "(100)": 0.496, "(010)": 0.434, "(110)": 0.457, "(101)": 0.428, "(011)": 0.422, "(111)": 0.44}}}, "at_0_K": {"Hall_coefficient_1e-10_m3_C": {"r²SCAN": {"equal_mean_free_paths": {"field along a": -2.76, "field along b": -6.93, "field along c": 3.16, "mean": -2.18}, "equal_relaxation_times": {"field along a": -0.746, "field along b": -5.33, "field along c": 2.82, "mean": -1.09}}}, "largest_change_of_a_component_with_finer_meshes_and_sheets_in_r²SCAN": {"equal_mean_free_paths": {"1e-10_m3_C": 0.008, "percent_of_the_largest_component": 0.1}, "equal_relaxation_times": {"1e-10_m3_C": 0.01, "percent_of_the_largest_component": 0.2}}}, "copper_calculated_likewise": {"Hall_coefficient_at_295_K_1e-10_m3_C": {"with_the_phonons'_scattering": {"r²SCAN": -0.399, "PBEsol": -0.389, "RPBE": -0.477}, "equal_mean_free_paths": {"r²SCAN": -0.357, "PBEsol": -0.358, "LAK": -0.35, "HSE06": -0.375}, "equal_relaxation_times": {"r²SCAN": -0.452, "PBEsol": -0.453, "LAK": -0.444, "HSE06": -0.472}}, "transverse_magnetoresistance_at_100_T_nm_percent": {"r²SCAN": 0.027, "PBEsol": 0.027, "LAK": 0.027, "HSE06": 0.028}}, "structure_in_r²SCAN": {"conventional_cell": {"lengths_A": [5.7373, 3.2655, 6.208], "angles_deg": [90.0, 90.0, 90.0]}, "primitive_vectors_A": [[5.7373, 0.0, 0.0], [0.0, 3.2655, 0.0], [0.0, 0.0, 6.208]], "fractional_sites": [["W", 0.0137, 0.25, 0.1875], ["W", 0.4863, 0.75, 0.6875], ["W", 0.9863, 0.75, 0.8125], ["W", 0.5137, 0.25, 0.3125], ["P", 0.1852, 0.25, 0.5674], ["P", 0.3148, 0.75, 0.0674], ["P", 0.8148, 0.75, 0.4326], ["P", 0.6852, 0.25, 0.9326]]}, "notes_on_the_results": {"doubts": ["In HSE06 the program warned of a possible lower state, with a gap or unpaired spins, though true metals can get that warning too. None was searched for.", "In r²SCAN its ρλ differs 2.1-fold between directions, so a polycrystal's Hall coefficient can lie far from this mean."]}, "run_times": ["r²SCAN relaxation of the crystal, with a search for lower electronic states, in our DFT code (8 atoms): 67 s on 32 vCPUs (AMD EPYC).", "r²SCAN Fermi sheets at 295 K, with their orbits in a magnetic field, in our DFT code (8 atoms): 89 s on 16 vCPUs (Intel Xeon).", "r²SCAN Fermi sheets at 0 K, with their orbits in a magnetic field, in our DFT code, 2 runs (8 atoms): 30 to 46 s each on 16 vCPUs (AMD EPYC, Intel Xeon).", "PBEsol Fermi sheets at 295 K, with their orbits in a magnetic field, in our DFT code (8 atoms): 30 s on 16 vCPUs (AMD EPYC 9R45).", "LAK Fermi sheets at 295 K, with their orbits in a magnetic field, in our DFT code (8 atoms): 106 s on 16 vCPUs (Intel Xeon).", "HSE06 Fermi sheets at 295 K, with their orbits in a magnetic field, in our DFT code (8 atoms): 137 s on 16 vCPUs (AMD EPYC 9755).", "r²SCAN with spin–orbit coupling Fermi sheets at 295 K, with their orbits in a magnetic field, in our DFT code (8 atoms): 318 s on 16 vCPUs (Intel Xeon).", "r²SCAN phonons and their Hall coefficient, in our DFT code (8 atoms): 2,557 s on 32 vCPUs (Intel Xeon)."]}